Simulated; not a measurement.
{"material": "amorphous Sn₅₂Ga₄₀Zn₈ oxide", "family": "amorphous oxide semiconductors", "design": {"base": "Sn", "second": "Zn", "second_percent": 8, "third": "Ga", "third_percent": 40, "fourth": null, "fourth_percent": 0}, "nominal_atomic_percent": {"Ga": 14.71, "O": 63.24, "Sn": 19.12, "Zn": 2.94}, "method": "One cell of this glass, which learned potentials quenched from the melt and DFT then relaxed. One cell's values scatter about the glass's. Springs kept the hot anions from pairing. So fast a quench leaves more disorder than a real glass has, and the composition may really crystallise or unmix. VASP then calculated the cells in r²SCAN+rVV10 at one k-point, without spin. A cell counts as relaxed if no force is over 0.15 eV/Å. A learned potential proposes how the ions follow a strain or a field, and directions in which it slides are pinned. That can leave one cell's modulus a fifth too high. The moduli are Voigt's averages, an upper bound. Neighbours are counted within 1.32 times the cation's usual distance to its three nearest anions, and their means are over the cations. The mean bond length averages each kind of bond's median. The formation energy is from the elements' crystals and molecules, whose runs had their own cutoff and k-meshes, with no correction. The electrons' responses are plain r²SCAN's. ε∞ is from our DFT code, by perturbation theory on a 3×3×3 mesh, with the cells as VASP had relaxed them. The ions' part of κ is VASP's, with Born charges from a finite field at one k-point. The spectrum is VASP's, of independent electrons on a 3×3×3 mesh, with the empty bands raised by HSE06's shift. Tauc's line is fitted where α is 30,000 to 200,000 per cm, and no gap is given where it ends well below the cells' lowest transitions. The index is at 633 nm, from our DFT code's ε∞, with that spectrum's dispersion.", "check_against_measurements": {"summary": "Against measurements on dense films and bulk glasses of oxides and oxynitrides, this method's mean error, and its root-mean-square error in a change, were: density 1% low and 5% (45 cases); Young's modulus 18% low and 21% (29 cases); index 1% high and 3% (34 cases); dielectric constant κ 3% low and 37% (76 cases); Tauc gap 13% low and 23% (31 cases, and 1 with no value). Over amorphous materials of all sorts, they were 1% high and 2% for 50 bond lengths, and 1% high and 13% for 53 coordination numbers. No formation energy or thermal conductivity was compared. Those cases had ε∞ from VASP's finite field at one k-point, so the index and κ with our DFT code's ε∞ haven't been compared with measurements.", "properties": {"density": {"bar": "met", "least_change_taken_as_resolved": "12%"}, "Young's modulus": {"bar": "missed, with an error in a change of 21% (23% among films), against a bar of 11% and 64% for predicting no change", "least_change_taken_as_resolved": "26%"}, "refractive index": {"bar": "missed, with an error in a change of 4.1% among films, against a bar of 3.5% and 19% for predicting no change", "least_change_taken_as_resolved": "7%"}, "dielectric constant κ": {"bar": "missed, with an error in a change of 37% (45% among films), against a bar of 15% and 90% for predicting no change", "least_change_taken_as_resolved": "57%"}, "mean bond length": {"bar": "missed, with an error in a change of 2.7% among films, against a bar of 2% and 22% for predicting no change", "least_change_taken_as_resolved": "4%"}, "mean coordination number": {"bar": "missed, with an error in a change of 13% (15% among films), against a bar of 10% and 69% for predicting no change", "least_change_taken_as_resolved": "17%"}}}, "atoms_in_the_cell": {"Ga": 14, "O": 62, "Sn": 19, "Zn": 3}, "density_g_per_cm3": 6.095, "youngs_modulus_gpa": 133.727, "mean_coordination": 5.278, "mean_bond_length_angstrom": 2.002, "formation_energy_ev_per_atom": -1.813, "static_dielectric_constant": 14.318, "refractive_index": 2.075, "bulk_modulus_gpa": 119.348, "shear_modulus_gpa": 50.914, "electronic_dielectric_constant": 4.112, "hse06_gap_between_levels_at_gamma_ev": 2.485, "failures": [], "structure_from_the_learned_potential": {"cubic_cell_side_angstrom": 10.669, "positions_angstrom": {"Ga": [[3.773, 3.779, 1.553], [5.174, 1.424, 0.107], [2.867, 1.654, 8.766], [6.784, 6.309, 0.742], [8.885, 4.044, 10.605], [4.844, 5.601, 3.522], [9.868, 6.685, 9.977], [10.198, 9.828, 10.642], [5.218, 5.209, 6.38], [1.038, 7.456, 3.545], [1.774, 9.459, 8.764], [7.549, 3.377, 7.552], [0.331, 0.914, 4.133], [10.591, 8.44, 5.887]], "O": [[5.006, 7.5, 3.84], [7.134, 0.191, 8.616], [9.701, 8.364, 9.343], [3.702, 1.011, 1.054], [1.412, 9.871, 10.514], [5.825, 4.095, 7.751], [6.191, 5.199, 2.135], [2.132, 8.15, 2.185], [3.729, 8.674, 5.932], [9.715, 0.109, 8.949], [6.466, 6.677, 6.529], [7.53, 7.904, 4.508], [3.22, 8.285, 8.782], [6.35, 4.911, 4.76], [3.088, 3.421, 8.307], [10.658, 3.815, 0.409], [9.634, 0.919, 0.733], [7.098, 1.849, 6.615], [6.98, 10.105, 2.733], [1.192, 0.407, 2.315], [5.346, 6.201, 10.19], [1.868, 0.412, 7.876], [8.947, 9.465, 6.459], [4.502, 3.509, 3.285], [0.769, 5.9, 2.581], [7.077, 8.109, 9.598], [4.89, 3.331, 0.126], [0.909, 4.233, 5.022], [8.101, 3.188, 1.492], [8.789, 5.132, 3.712], [5.708, 9.057, 7.585], [8.478, 5.818, 0.274], [6.865, 0.97, 0.534], [4.416, 8.9, 0.637], [3.88, 10.016, 3.277], [3.755, 5.154, 5.161], [4.086, 1.01, 6.274], [0.33, 3.086, 7.774], [8.593, 4.361, 6.416], [9.719, 6.677, 6.344], [3.653, 5.657, 2.055], [9.671, 8.716, 1.309], [1.681, 2.187, 10.15], [6.964, 7.795, 1.759], [8.039, 3.091, 9.284], [10.065, 8.068, 4.045], [1.557, 5.548, 7.669], [1.485, 7.196, 5.281], [2.724, 4.903, 10.457], [10.312, 2.402, 3.02], [0.958, 6.911, 10.334], [6.387, 10.293, 5.467], [9.994, 5.133, 8.943], [9.963, 1.371, 5.737], [2.108, 1.627, 4.654], [4.591, 0.993, 9.037], [7.42, 2.016, 3.817], [1.021, 8.448, 7.449], [1.072, 9.955, 4.971], [9.193, 0.002, 3.601], [4.209, 6.149, 7.737], [2.101, 3.35, 2.283]], "Sn": [[8.242, 9.244, 8.346], [5.766, 8.352, 5.616], [2.69, 10.023, 1.5], [0.731, 2.107, 1.301], [3.006, 10.469, 5.139], [2.692, 3.5, 4.338], [5.409, 8.904, 2.401], [8.171, 0.614, 5.336], [4.431, 4.619, 9.223], [5.654, 0.484, 7.313], [2.049, 6.366, 1.129], [2.567, 7.171, 6.981], [5.118, 8.093, 9.332], [7.278, 3.917, 3.192], [8.543, 8.706, 2.894], [8.073, 6.121, 5.341], [10.589, 4.82, 6.756], [8.134, 1.161, 2.113], [1.191, 4.106, 9.312]], "Zn": [[8.274, 1.253, 9.77], [10.54, 4.345, 3.336], [0.036, 1.165, 7.536]]}}, "structure_relaxed_by_dft": {"cubic_cell_side_angstrom": 10.639, "positions_angstrom": {"Ga": [[3.772, 3.747, 1.546], [5.165, 1.412, 0.101], [2.859, 1.636, 8.692], [6.763, 6.301, 0.736], [8.862, 4.035, 10.581], [4.828, 5.586, 3.513], [9.846, 6.669, 9.95], [10.173, 9.804, 10.61], [5.209, 5.192, 6.367], [1.045, 7.438, 3.533], [1.748, 9.428, 8.743], [7.536, 3.373, 7.529], [0.32, 0.905, 4.11], [10.553, 8.422, 5.867]], "O": [[4.975, 7.48, 3.842], [7.12, 0.187, 8.596], [9.682, 8.341, 9.301], [3.695, 1.041, 1.083], [1.42, 9.865, 10.496], [5.809, 4.073, 7.74], [6.176, 5.179, 2.128], [2.141, 8.132, 2.168], [3.707, 8.649, 5.93], [9.709, 0.114, 8.908], [6.463, 6.662, 6.532], [7.498, 7.89, 4.503], [3.204, 8.264, 8.775], [6.336, 4.895, 4.758], [3.091, 3.409, 8.253], [0.002, 3.805, 0.408], [9.615, 0.917, 0.729], [7.078, 1.844, 6.598], [6.954, 10.092, 2.746], [1.186, 0.405, 2.315], [5.315, 6.187, 10.168], [1.864, 0.386, 7.794], [8.912, 9.452, 6.429], [4.492, 3.486, 3.292], [0.762, 5.884, 2.55], [7.061, 8.086, 9.594], [4.902, 3.321, 0.113], [0.901, 4.223, 5.003], [8.07, 3.179, 1.491], [8.765, 5.145, 3.685], [5.683, 9.028, 7.571], [8.463, 5.809, 0.291], [6.855, 0.945, 0.533], [4.414, 8.901, 0.638], [3.864, 10.002, 3.293], [3.732, 5.144, 5.159], [4.067, 1.023, 6.276], [0.331, 3.067, 7.733], [8.573, 4.346, 6.377], [9.678, 6.674, 6.354], [3.653, 5.638, 2.035], [9.626, 8.672, 1.29], [1.68, 2.16, 10.099], [6.937, 7.777, 1.774], [8.019, 3.078, 9.261], [10.021, 8.016, 4.028], [1.556, 5.527, 7.656], [1.483, 7.149, 5.269], [2.714, 4.871, 10.42], [10.262, 2.391, 2.995], [0.978, 6.916, 10.28], [6.354, 10.266, 5.456], [9.958, 5.111, 8.911], [9.924, 1.381, 5.704], [2.092, 1.618, 4.657], [4.573, 0.958, 9.012], [7.393, 2.013, 3.815], [1.007, 8.41, 7.429], [1.056, 9.904, 4.947], [9.17, 10.632, 3.581], [4.201, 6.142, 7.723], [2.092, 3.335, 2.286]], "Sn": [[8.215, 9.208, 8.317], [5.742, 8.326, 5.609], [2.693, 10.008, 1.504], [0.738, 2.097, 1.286], [2.98, 10.44, 5.155], [2.681, 3.486, 4.336], [5.389, 8.895, 2.414], [8.136, 0.616, 5.31], [4.416, 4.604, 9.194], [5.645, 0.485, 7.293], [2.052, 6.347, 1.112], [2.557, 7.145, 6.968], [5.102, 8.074, 9.315], [7.263, 3.91, 3.193], [8.514, 8.68, 2.885], [8.056, 6.116, 5.324], [10.559, 4.813, 6.732], [8.116, 1.162, 2.107], [1.188, 4.08, 9.273]], "Zn": [[8.274, 1.249, 9.738], [10.507, 4.331, 3.307], [0.032, 1.154, 7.487]]}}, "run_times": ["r²SCAN response to a field in our DFT code, 4 runs (98 to 103 atoms): 26 to 42 s each on one H100."]}